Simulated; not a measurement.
{"formula": "AcBrF2", "space_group": "Cmcm", "property": "effective masses", "method": {"name": "r²SCAN without spin–orbit coupling or phonons, as the bare bands' conductivity masses, averaged over each edge's carriers at 300 K", "program": "The DFT code and BoltzTraP2 26.3.1", "known_error": "In our tests against HSE06 with spin–orbit coupling, r²SCAN's mean masses were 8% off for the electrons of 12 semiconductors and 13% off for the holes of nine, which were mostly too light."}, "notes": ["A carrier's mass is the harmonic mean over directions.", "The distance to the next band is the least at one k-point, among the states within 0.1 eV of the edge.", "Coordinates of k are in the reciprocal axes of the conventional cell.", "The remaining notes are on the crystal's structure and ground state.", "The gap of a halide in r²SCAN is typically 25 to 35% too narrow, by our tests."], "caution": "The crystal's structure or ground state is in some doubt; see the notes after the results.", "structure": {"cell": {"a": 4.229, "b": 11.354, "c": 7.356}, "sites": [["Ac", "4c", 0, 0.2238, 0.25], ["Br", "4c", 0, 0.9445, 0.25], ["F", "8f", 0, 0.3129, 0.5652]], "relaxed_in": "r²SCAN", "starting_structure": "a calculated one from the Alexandria database"}, "values": {"electron_mass_mₑ": 0.41, "electron_masses_by_direction_mₑ": {"along b": 0.33, "along a": 0.43, "along c": 0.5}, "electron_density_of_states_mass_mₑ": 0.4, "effective_density_of_conduction_states_at_300_K_per_cm3": 6.5e+18, "conduction_bottom_at": "Γ", "distance_to_the_next_conduction_band_eV": 0.57, "hole_mass_mₑ": 2.3, "hole_masses_by_direction_mₑ": {"along c": 0.84, "along b": 20, "along a": 20}, "hole_density_of_states_mass_mₑ": 7.4, "effective_density_of_valence_states_at_300_K_per_cm3": 5.1e+20, "valence_top_at": "near k = (0.4, 0, 0)", "distance_to_the_next_valence_band_eV": 0.39}, "ground_state": {"method": "r²SCAN", "program": "dft", "energy_above_hull_meV_per_atom": 22, "magnetic_order": "none"}, "notes_on_the_results": {"notes": ["The remaining notes are on the crystal's structure and ground state.", "The crystal lies 22 meV per atom above another structure of this formula, one from our own calculations in space group R-3m."]}, "run_times": {"this_property": ["r²SCAN single point with band energies, 3 runs (8 atoms, 48 k-points): from 4 s (bands at 1 k-point) to 8 s (bands at 60 k-points) on 4 vCPUs (AMD EPYC), summing to 19 s.", "r²SCAN single point with band energies, 4 runs (8 atoms, 48 k-points): from 7 s (bands at 283 k-points) to 17 s (bands at 251 k-points) on 16 vCPUs, summing to 42 s.", "BoltzTraP2, band interpolation and Boltzmann transport (8 atoms, 3 bands, 606 irreducible k-points): 23 s on 4 vCPUs (AMD EPYC).", "Together these used 14 vCPU-minutes."]}}